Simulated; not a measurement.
{"series": "Ir(Me-amd)(CO)2* (Me-amd is N,N'-dimethylacetamidinate, C4H9N2), on the clean faces of conductors", "what_changes": "the face", "about": "These values are gathered from the members' own records, and the series may have further members that aren't given here. A pair of members is compared in the methods that have both. The methods disagree on it if two put it in opposite orders, each by more than any stated margin, and it's otherwise too close to tell if one is within that margin. Signs are counted likewise. A percentage is null where the mean size is within the margin. Agreement between methods doesn't show that they're right.", "quantities": [{"quantity": "the energy of Ir(Me-amd)(CO)2(g) → Ir(Me-amd)(CO)2*, in eV", "methods_and_checks": ["Plane-wave PAW DFT. rev-vdW-DF2 made the structures and vibrations, from starts that learned potentials proposed, and r²SCAN+rVV10, optB88-vdW and RPBE are single points on those structures. optB88-vdW is close kin to rev-vdW-DF2, so their agreement shows little, and RPBE has no dispersion, so it binds large fragments too weakly. A star marks what is adsorbed. Each fragment is alone in its cell on a clean face, where a film that grows is crowded and rough. Energies are electronic, with no zero-point energy unless they say so. Against 9 binding energies of H, O and small molecules on Ru, Rh and Ir, derived from measurements, the mean absolute error was 0.33 eV (29% of the mean size) in rev-vdW-DF2, 0.49 (43%) in r²SCAN+rVV10, 0.33 (29%) in optB88-vdW and 0.29 (25%) in RPBE. In rev-vdW-DF2, all of them were too strong. RPBE's error is mostly that of NH₃ and two alkanes, which it binds too weakly or not at all. In rev-vdW-DF2, 7 differences between them of over 0.2 eV (0.61 on average) were 25% off, and 100% had the right sign. So rev-vdW-DF2 missed our pass mark (0.2 eV and 25%, with differences under 50% off and 85% right in sign). Trends between faces are barely tested. No measured case had a halogen, a precursor or a large ligand, or was on Mo or a compound. In all 26 whole reactions that were checked against tabulated enthalpies (of metal halides, carbonyls and RuO₄), all four methods put the way from the gaseous precursor to the film too far uphill, by a mean 1.6 to 1.9 eV a molecule (47% to 57% of the mean size). Their spread doesn't show this error, and how it's shared among the steps is unknown."], "members": [{"member": "Ir(111)", "rev-vdW-DF2": -3.39, "r²SCAN+rVV10": -3.96, "optB88-vdW": -3.36, "RPBE": -1.46}, {"member": "IrAl(110)", "rev-vdW-DF2": -3.05, "r²SCAN+rVV10": -3.48, "optB88-vdW": -3.04, "RPBE": -0.93}, {"member": "IrSi(011)", "rev-vdW-DF2": -3.57, "r²SCAN+rVV10": -4.15, "optB88-vdW": -3.42, "RPBE": -1.42}], "agreement": {"margin": 0.05, "all methods but RPBE": {"on_each_member's_sign": {"agree": 3, "disagree": 0}, "on_each_pair's_order": {"agree": 3, "disagree": 0}}, "all methods": {"on_each_member's_sign": {"agree": 3, "disagree": 0}, "on_each_pair's_order": {"agree": 2, "disagree": 0, "too_close_to_tell": 1}}, "r²SCAN+rVV10 against rev-vdW-DF2": {"on_each_member's_sign": {"agree": 3, "disagree": 0}, "on_each_pair's_order": {"agree": 3, "disagree": 0}, "mean_difference": -0.527, "mean_absolute_difference_as_percent_of_the_mean_size": 15.8, "mean_absolute_difference_in_changes_between_members_as_percent_of_their_mean_size": 28.8}, "optB88-vdW against rev-vdW-DF2": {"on_each_member's_sign": {"agree": 3, "disagree": 0}, "on_each_pair's_order": {"agree": 3, "disagree": 0}, "mean_difference": 0.0633, "mean_absolute_difference_as_percent_of_the_mean_size": 1.9, "mean_absolute_difference_in_changes_between_members_as_percent_of_their_mean_size": 26.9}, "RPBE against rev-vdW-DF2": {"on_each_member's_sign": {"agree": 3, "disagree": 0}, "on_each_pair's_order": {"agree": 2, "disagree": 0, "too_close_to_tell": 1}, "mean_difference": 2.07, "mean_absolute_difference_as_percent_of_the_mean_size": 61.9, "mean_absolute_difference_in_changes_between_members_as_percent_of_their_mean_size": 42.3}}}]}